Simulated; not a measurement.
{"formula": "NaSb", "space_group": "P2_1/c", "property": "the gap and the moments in a hybrid functional", "method": {"name": "a hybrid functional, starting from the crystal as relaxed in r²SCAN+rVV10", "program": "dft", "settings": {"hybrid": "B3LYP"}, "run_in": "B3LYP", "as_run": ["The DFT code calculated the crystal as relaxed in r²SCAN+rVV10, with no atom moved, in B3LYP, which has 20% exact exchange at every range, with parameters fitted to molecules."], "in_general": "Bands and any moments are made self-consistent in the hybrid from the ground state's magnetic order, with atoms held and without spin–orbit coupling. The less a crystal screens, the more exact exchange it needs. In our tests against 125 nonmagnetic solids' measured gaps, HSE06 was mostly nearer where PBE0 gave under 5 eV, which averaged 0.5 too wide. PBE0 was nearer above. Beyond 6.5 eV both fell short. The DFT code gives the levels and the moments, and our own scripts find the band edges among them."}, "notes": ["The DFT code calculated the crystal as relaxed in r²SCAN+rVV10, with no atom moved, in B3LYP, which has 20% exact exchange at every range, with parameters fitted to molecules."], "structure": {"cell": {"a": 6.731, "b": 6.299, "c": 12.37, "beta": 117.12}, "sites": [["Na", "4e", 0.23, 0.0999, 0.3263], ["Na", "4e", 0.233, 0.6625, 0.5404], ["Sb", "4e", 0.2911, 0.1617, 0.6036], ["Sb", "4e", 0.3049, 0.598, 0.2966]], "relaxed_in": "r²SCAN+rVV10", "starting_structure": "a measured one from the Crystallography Open Database"}, "values": {"band_gap_by_B3LYP_in_eV": 1.34}, "notes_on_the_results": {"notes": ["Band gap (B3LYP): 1.34 eV, indirect, from a point near k = (0.45, 0.39, 0.03) to a point near k = (0.26, 0, −0.06). The least direct gap is 1.52 eV, at a point near k = (0.25, 0, 0.04). r²SCAN+rVV10's own gap is 0.69 eV, and its least direct gap is 0.88 eV. Here k is in the reciprocal axes of the conventional cell."]}, "run_times": {"this_calculation": ["B3LYP single point (16 atoms, 36 k-points): 14 s on 32 vCPUs (AMD EPYC).", "B3LYP single point with band energies (16 atoms, 36 k-points, bands at 8 k-points): 27 s on 32 vCPUs (AMD EPYC).", "Together these used 22 vCPU-minutes."]}}